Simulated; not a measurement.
{"series": "The ions of Hf(NMe2)₂₋ₙ(OH)ₙ, in the gas", "what_changes": "the number of NMe2 ligands that OH replaces, n", "about": "These values are gathered from the members' own records, and the series may have further members that aren't given here. A pair of members is compared in the methods that have both. The methods disagree on it if two put it in opposite orders, each by more than any stated margin, and it's otherwise too close to tell if one is within that margin. Signs are counted likewise. A percentage is null where the mean size is within the margin. Agreement between methods doesn't show that they're right.", "quantities": [{"quantity": "the vertical ionisation energy, in eV", "methods_and_checks": ["Single points in PySCF, in a triple-zeta basis with diffuse functions (quadruple zeta for CCSD(T)), on ωB97X-D3(BJ) structures, with a shared spin–orbit shift and, unless the value is vertical, zero-point energy. A member may never have been made. The check that follows covers only the members that are marked as within it. On 24 measured vertical ionisation energies of transition metals' compounds (d⁰ and d¹⁰ halides and oxides, metallocenes and two carbonyls), ωB97M-V is off by a mean of 0.22 eV (2.3%), which passes the limit of 5% that was set beforehand, as do its trends."], "members": [{"member": "Hf(NMe2)2", "ωB97M-V": 6.07, "PBE0-D3(BJ)": 5.8, "r²SCAN-D4": 5.65, "B2GP-PLYP-D3(BJ)": 5.89, "CCSD(T)": 6.1}, {"member": "Hf(NMe2)(OH)", "ωB97M-V": 6.49, "PBE0-D3(BJ)": 6.24, "r²SCAN-D4": 6.07, "B2GP-PLYP-D3(BJ)": 6.33, "CCSD(T)": 6.52}, {"member": "Hf(OH)2", "ωB97M-V": 7.08, "PBE0-D3(BJ)": 6.85, "r²SCAN-D4": 6.65, "B2GP-PLYP-D3(BJ)": 6.93, "CCSD(T)": 7.08}], "agreement": {"margin": 0.05, "all methods": {"on_each_member's_sign": {"agree": 3, "disagree": 0}, "on_each_pair's_order": {"agree": 3, "disagree": 0}}, "PBE0-D3(BJ) against ωB97M-V": {"on_each_member's_sign": {"agree": 3, "disagree": 0}, "on_each_pair's_order": {"agree": 3, "disagree": 0}, "mean_difference": -0.25, "mean_absolute_difference_as_percent_of_the_mean_size": 3.8, "mean_absolute_difference_in_changes_between_members_as_percent_of_their_mean_size": 4.0}, "r²SCAN-D4 against ωB97M-V": {"on_each_member's_sign": {"agree": 3, "disagree": 0}, "on_each_pair's_order": {"agree": 3, "disagree": 0}, "mean_difference": -0.423, "mean_absolute_difference_as_percent_of_the_mean_size": 6.5, "mean_absolute_difference_in_changes_between_members_as_percent_of_their_mean_size": 1.0}, "B2GP-PLYP-D3(BJ) against ωB97M-V": {"on_each_member's_sign": {"agree": 3, "disagree": 0}, "on_each_pair's_order": {"agree": 3, "disagree": 0}, "mean_difference": -0.163, "mean_absolute_difference_as_percent_of_the_mean_size": 2.5, "mean_absolute_difference_in_changes_between_members_as_percent_of_their_mean_size": 3.0}, "CCSD(T) against ωB97M-V": {"on_each_member's_sign": {"agree": 3, "disagree": 0}, "on_each_pair's_order": {"agree": 3, "disagree": 0}, "mean_difference": 0.02, "mean_absolute_difference_as_percent_of_the_mean_size": 0.3, "mean_absolute_difference_in_changes_between_members_as_percent_of_their_mean_size": 3.0}}}, {"quantity": "the adiabatic ionisation energy, in eV", "methods_and_checks": ["Single points in PySCF, in a triple-zeta basis with diffuse functions (quadruple zeta for CCSD(T)), on ωB97X-D3(BJ) structures, with a shared spin–orbit shift and, unless the value is vertical, zero-point energy. A member may never have been made. Each ion has the lowest form that any start reached. Other isomers weren't searched for, and may lie lower. The check that follows covers only the members that are marked as within it. On 23 measured adiabatic ionisation energies of transition metals' compounds (small oxides, carbonyls, Cp compounds and three monofluorides), ωB97M-V is off by a mean of 0.22 eV (2.9%), which passes the limit of 5% that was set beforehand, as do its trends."], "members": [{"member": "Hf(NMe2)2", "ωB97M-V": 5.87, "PBE0-D3(BJ)": 5.61, "r²SCAN-D4": 5.44, "B2GP-PLYP-D3(BJ)": 5.72, "CCSD(T)": 5.95}, {"member": "Hf(NMe2)(OH)", "ωB97M-V": 6.17, "PBE0-D3(BJ)": 5.9, "r²SCAN-D4": 5.66, "B2GP-PLYP-D3(BJ)": 6.02, "CCSD(T)": 6.24}, {"member": "Hf(OH)2", "ωB97M-V": 6.66, "PBE0-D3(BJ)": 6.37, "r²SCAN-D4": 6.1, "B2GP-PLYP-D3(BJ)": 6.55, "CCSD(T)": 6.73}], "agreement": {"margin": 0.05, "all methods": {"on_each_member's_sign": {"agree": 3, "disagree": 0}, "on_each_pair's_order": {"agree": 3, "disagree": 0}}, "PBE0-D3(BJ) against ωB97M-V": {"on_each_member's_sign": {"agree": 3, "disagree": 0}, "on_each_pair's_order": {"agree": 3, "disagree": 0}, "mean_difference": -0.273, "mean_absolute_difference_as_percent_of_the_mean_size": 4.4, "mean_absolute_difference_in_changes_between_members_as_percent_of_their_mean_size": 3.8}, "r²SCAN-D4 against ωB97M-V": {"on_each_member's_sign": {"agree": 3, "disagree": 0}, "on_each_pair's_order": {"agree": 3, "disagree": 0}, "mean_difference": -0.5, "mean_absolute_difference_as_percent_of_the_mean_size": 8.0, "mean_absolute_difference_in_changes_between_members_as_percent_of_their_mean_size": 16.5}, "B2GP-PLYP-D3(BJ) against ωB97M-V": {"on_each_member's_sign": {"agree": 3, "disagree": 0}, "on_each_pair's_order": {"agree": 3, "disagree": 0}, "mean_difference": -0.137, "mean_absolute_difference_as_percent_of_the_mean_size": 2.2, "mean_absolute_difference_in_changes_between_members_as_percent_of_their_mean_size": 5.1}, "CCSD(T) against ωB97M-V": {"on_each_member's_sign": {"agree": 3, "disagree": 0}, "on_each_pair's_order": {"agree": 3, "disagree": 0}, "mean_difference": 0.0733, "mean_absolute_difference_as_percent_of_the_mean_size": 1.2, "mean_absolute_difference_in_changes_between_members_as_percent_of_their_mean_size": 1.3}}}, {"quantity": "the adiabatic electron affinity, in eV", "methods_and_checks": ["Single points in PySCF, in a triple-zeta basis with diffuse functions (quadruple zeta for CCSD(T)), on ωB97X-D3(BJ) structures, with a shared spin–orbit shift and, unless the value is vertical, zero-point energy. A member may never have been made. Each ion has the lowest form that any start reached. Other isomers weren't searched for, and may lie lower. The check that follows covers only the members that are marked as within it. On 36 measured adiabatic electron affinities of transition metals' compounds (mostly oxides and carbonyls, with only two halides), ωB97M-V is off by a mean of 0.20 eV (9.8%), which passes the limit of 12% that was set beforehand, as do its trends."], "members": [{"member": "Hf(NMe2)2", "note": "In ωB97M-V the anion lies above the neutral and a free electron, so it's at best metastable. Hf(NMe2)2⁻ holds its electron so weakly that more diffuse functions might bind it markedly more.", "ωB97M-V": -0.09, "PBE0-D3(BJ)": 0.09, "r²SCAN-D4": 0.25, "B2GP-PLYP-D3(BJ)": -0.06, "CCSD(T)": -0.06}, {"member": "Hf(NMe2)(OH)", "ωB97M-V": 0.05, "PBE0-D3(BJ)": 0.24, "r²SCAN-D4": 0.44, "B2GP-PLYP-D3(BJ)": 0.06, "CCSD(T)": 0.09}, {"member": "Hf(OH)2", "ωB97M-V": 0.1, "PBE0-D3(BJ)": 0.25, "r²SCAN-D4": 0.48, "B2GP-PLYP-D3(BJ)": 0.15, "CCSD(T)": 0.15}], "agreement": {"margin": 0.05, "all methods": {"on_each_member's_sign": {"agree": 1, "disagree": 1, "too_close_to_tell": 1}, "on_each_pair's_order": {"agree": 2, "disagree": 0, "too_close_to_tell": 1}}, "PBE0-D3(BJ) against ωB97M-V": {"on_each_member's_sign": {"agree": 1, "disagree": 1, "too_close_to_tell": 1}, "on_each_pair's_order": {"agree": 2, "disagree": 0, "too_close_to_tell": 1}, "mean_difference": 0.173, "mean_absolute_difference_as_percent_of_the_mean_size": 216.7, "mean_absolute_difference_in_changes_between_members_as_percent_of_their_mean_size": 21.1}, "r²SCAN-D4 against ωB97M-V": {"on_each_member's_sign": {"agree": 1, "disagree": 1, "too_close_to_tell": 1}, "on_each_pair's_order": {"agree": 2, "disagree": 0, "too_close_to_tell": 1}, "mean_difference": 0.37, "mean_absolute_difference_as_percent_of_the_mean_size": 462.5, "mean_absolute_difference_in_changes_between_members_as_percent_of_their_mean_size": 26.3}, "B2GP-PLYP-D3(BJ) against ωB97M-V": {"on_each_member's_sign": {"agree": 2, "disagree": 0, "too_close_to_tell": 1}, "on_each_pair's_order": {"agree": 2, "disagree": 0, "too_close_to_tell": 1}, "mean_difference": 0.03, "mean_absolute_difference_as_percent_of_the_mean_size": 37.5, "mean_absolute_difference_in_changes_between_members_as_percent_of_their_mean_size": 21.1}, "CCSD(T) against ωB97M-V": {"on_each_member's_sign": {"agree": 2, "disagree": 0, "too_close_to_tell": 1}, "on_each_pair's_order": {"agree": 2, "disagree": 0, "too_close_to_tell": 1}, "mean_difference": 0.04, "mean_absolute_difference_as_percent_of_the_mean_size": 50.0, "mean_absolute_difference_in_changes_between_members_as_percent_of_their_mean_size": 10.5}}}, {"quantity": "the peak of the total cross section for ionisation by electrons, in Å²", "methods_and_checks": ["The binary-encounter-Bethe (BEB) model, on PySCF's Hartree–Fock orbitals with its threshold moved to DFT's ionisation energy, or on G₀W₀'s levels from ωB97X-D3(BJ). Both have core potentials beyond Ne. On 1 measured peak cross section of a transition metal's compound, BEB on Hartree–Fock's levels is off by 0.30 Å² (2.0%), but that is too few to judge."], "members": [{"member": "Hf(NMe2)2", "BEB on Hartree–Fock's levels": 21.1, "BEB on G₀W₀'s levels": 24.0}, {"member": "Hf(NMe2)(OH)", "BEB on Hartree–Fock's levels": 14.7, "BEB on G₀W₀'s levels": 16.7}, {"member": "Hf(OH)2", "BEB on Hartree–Fock's levels": 8.57, "BEB on G₀W₀'s levels": 9.87}], "agreement": {"BEB on G₀W₀'s levels against BEB on Hartree–Fock's levels": {"on_each_member's_sign": {"agree": 3, "disagree": 0}, "on_each_pair's_order": {"agree": 3, "disagree": 0}, "mean_difference": 2.07, "mean_absolute_difference_as_percent_of_the_mean_size": 14.0, "mean_absolute_difference_in_changes_between_members_as_percent_of_their_mean_size": 12.8}}}, {"quantity": "the mean static electronic polarisability, in Å³", "methods_and_checks": ["ωB97M-V without its VV10 term, in PySCF, with all electrons in x2c-TZVPPall and diffuse functions. The polarisability is the electronic part alone, from the dipole in small static fields. The check that follows covers only the members that are marked as within it. On 16 measured polarisabilities (of hydrides, halides, three metallocenes and OsO4), ωB97M-V is off by a mean of 0.31 Å³ (3.6%), which passes the limit of 6% that was set beforehand, as do its trends."], "members": [{"member": "Hf(NMe2)2", "ωB97M-V": 22.2}, {"member": "Hf(NMe2)(OH)", "ωB97M-V": 17.0}, {"member": "Hf(OH)2", "ωB97M-V": 11.9}]}]}